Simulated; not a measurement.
{"subject": "A step of wet etching: the Si–O bond of Si(OSiH₃)(OH)₂–OSiH₃, attacked in water by H₃PO₄, with no further water molecules", "context": "The cluster is a free molecule that stands for one site of SiO₂, with no lattice to hold it. The etchant is met in hot phosphoric acid. Clusters and etchants are crossed systematically, so this needn't be a workable etch, and one step's rate isn't a film's etch rate.", "cluster_smiles": "O[Si:1](O)(O[SiH3])[O:2][SiH3]", "etchant_smiles": "[OH:3]P(O)(O)=O", "numbered_atoms": "1 is the centre, 2 leaves it, and 3 or an atom like it attacks. Protons on N, O, S and halogens are free to move, so the names are of the starting forms.", "total_charge": 0, "method": {"search": "A learned potential (OrbMol-v2), with a correction for the solvent that we fitted to DFT, searched at random for the complexes, intermediates and saddles, with protons passing directly or by way of the other molecules. It kept only paths on which the named etchant breaks the named bond, though a water may bind the centre too, and which leave the cluster's other bonds whole. So an attack by another of the molecules, on another bond or on a capping group may be faster. Most of that search ran on a quicker network that we taught to copy the potential, which then refined the lowest. All structures are closed shells, so no path by way of radicals, or of the solid's own electrons and holes, was searched.", "structures_and_vibrations": "B3LYP-D4 in PySCF, in a C-PCM continuum of water with SMD's radii (but at least 2 Å for metals), then converged the lowest candidates, followed each saddle downhill to both its ends by relaxations in short steps, and gave the vibrations, by differences of its forces. Its basis is def2-SVP on H to F, and def2-TZVP on heavier atoms without the main groups' f functions, with diffuse functions on N, chalcogens and halogens. Every structure, vibration and energy here is from DFT or beyond. ", "energies": "Final energies are single points by PySCF, in the def2-TZVPD basis with density fitting, in SMD's continuum of water at 25 °C, with SMD18's radii for Br and I and at least 2 Å for each metal. Elements past Kr have def2's scalar-relativistic core potentials, and there is no other relativity, no spin–orbit coupling and no counterpoise correction. The second continuum is C-PCM, with 1.2 times the van der Waals radii (1.32 Å for H, and at least 2.4 Å for metals) and no surface tensions. The values in a vacuum are on the same structures. There most ions with two or more negative charges don't bind their last electrons, which only the basis holds in. CCSD(T) is a composite estimate of its basis limit in a vacuum, with ωB97M-V's solvation energy added: Hartree–Fock in quadruple zeta, MP2's correlation extrapolated from triple and quadruple zeta (both by PySCF), and Psi4's DLPNO-CCSD(T) less its local MP2 in triple zeta, with its normal cut-offs, but for a tight one on pairs and looser ones on triples. The bases are jun-cc-pV(n+d)Z for H, B to F and Al to Cl, cc-pwCVnZ for the d block, and aug-cc-pwCVnZ less its highest diffuse shell for the heavier p block, with core potentials from Cu on. The d block's outer cores and the heavier p block's d shells are correlated, and other cores are frozen. On 14 small reactions of ours, the local approximation was 0.014 eV (0.6% of their mean size) from canonical CCSD(T) on average, and at most 0.04 eV (3%), and bound every complex a little too weakly.", "charges_and_bond_orders": "Charges, Wiberg's bond orders (both in intrinsic atomic orbitals) and frontier levels are ωB97M-V's in SMD. Atoms are numbered by their lines in that point's own structure, and angles are in degrees.", "free_energies": "A free energy adds to each method's energy the zero-point and thermal terms of a rigid rotor and harmonic oscillator, with Grimme's free-rotor entropy for soft modes, at 1 mol/L. Each state is the lowest arrangement that was found for it, with no symmetry number or entropy of conformers, so values are for one bond. Changes of conformer and of hydrogen bonds, the moves of protons away from an intermediate's centre or within the reactants' and products' complexes, and a metal's uptake of water are all taken to be fast.", "barriers_and_rates": "The barrier is the largest rise in free energy along the path, from the separate reactants, their complex, or any intermediate that is reached before that rise's top. B3LYP-D4, with estimated thermal terms, judges which minima off the path are so reached. But where such a minimum seemed deep enough to raise the barrier, and its way in lay within about 30 kJ/mol of that top, ωB97M-V at 25 °C settles it for all methods. Every method's barrier is along the path that is lowest by ωB97M-V, which needn't be its own lowest. Rates are Eyring's, with no tunnelling or recrossing. The continuum is that of pure water at 25 °C at every temperature, which is a rough stand-in for a hot or concentrated bath, and its own entropy is counted in the energy. Bringing molecules together costs a gas's entropy here, so a barrier from the separate reactants probably grows too fast with temperature, by roughly 15 kJ/mol in 100 K, and these rates give no reliable activation energy."}, "known_errors": "These calculations missed their check against measurements, in every method. On 31 measured rates of molecules in water, ωB97M-V's barriers are 13 kJ/mol (17%) off on average, which is over a hundredfold in rate. It orders 49 of 53 clearly different pairs of molecules' rates rightly, but its differences are about as far off as the measured ones are large. Against 19 etch rates of Si, Ge and their compounds, each taken as one site's barrier, it's 27 kJ/mol (30%) off, and orders only 16 of 21 clear pairs rightly, so it doesn't predict selectivities. Its 22 activation energies are 30 kJ/mol (51%) too low on average. No molecule tested an oxidation, fluoride's attack on Si, or any bond of Si or Ge but Si–O, and nothing tested HfO₂, ZrO₂, a low-k film or any III–V compound but AlN. For Si–O bonds, ωB97M-V's barriers are 13 kJ/mol (19%) too high on average for four methylsiloxanes with H₃O⁺ and OH⁻, but 30 (30%) too low against six etch rates of silica. In our own tests, three new searches in place of the one, with an earlier and less thorough way of following them up, moved 102 barriers by 4 kJ/mol (6%) on average, 13 of them by over 10, and by at most 26. Converging and vibrating the structures again in a triple-zeta basis on every atom moved 21 smaller cases' barriers by 1.2 kJ/mol (1.4%) on average, and by at most 4. The forces leave out the grid's response. Adding it, on a finer grid, moved 34 structures' free energies by 0.3 kJ/mol on average (0.4% of a typical barrier), and by at most 3.", "separate_reactants": {"about": "The zero of every level is the cluster alone at 1 mol/L, and the etchant together with its waters at 1 mol/L, each in the continuum.", "cluster": {"centre": "Si2", "centre's_charge": 1.96, "centre's_neighbours": [{"atoms": "Si2–O6", "group": "O(Si), which leaves", "length_ang": 1.619, "bond_order": 0.73, "charge": -1.02, "hydrogen_bonds_accepted": 0}, {"atoms": "Si2–O1", "group": "OH", "length_ang": 1.633, "bond_order": 0.76, "charge": -0.91, "hydrogen_bonds_accepted": 0, "angle_from_the_leaving_atom": 105}, {"atoms": "Si2–O3", "group": "OH", "length_ang": 1.636, "bond_order": 0.75, "charge": -0.91, "hydrogen_bonds_accepted": 0, "angle_from_the_leaving_atom": 112}, {"atoms": "Si2–O4", "group": "O(Si)", "length_ang": 1.619, "bond_order": 0.72, "charge": -1.02, "hydrogen_bonds_accepted": 0, "angle_from_the_leaving_atom": 111}], "highest_filled_eV": -11.099, "lowest_empty_eV": 0.637, "imaginary_modes_counted_as_real_per_cm": ["16i"]}, "etchant_with_its_waters": {"molecules": "H₃PO₄", "highest_filled_eV": -11.412}}, "mechanism": "associative: the centre takes a new group, and the bond breaks afterwards", "lowest_path_found": [{"point": "the reactants' complex", "molecules": "Si₃H₈O₄ + H₃PO₄", "free_energy_at_25_C_kJ_per_mol": {"ωB97M-V": 16.6, "PBE0-D3(BJ)": 11.0, "r²SCAN-D4": 12.0, "LC-ωPBE-D3(BJ)": 14.9, "ωB97M-V in C-PCM": 16.1}, "energy_without_thermal_terms_by_ωB97M-V_kJ_per_mol": -40.3, "centre": "Si2", "centre's_charge": 1.97, "centre's_neighbours": [{"atoms": "Si2–O6", "group": "O(Si), which leaves", "length_ang": 1.61, "bond_order": 0.75, "charge": -1.01, "hydrogen_bonds_accepted": 0}, {"atoms": "Si2–O1", "group": "OH", "length_ang": 1.642, "bond_order": 0.72, "charge": -0.87, "hydrogen_bonds_accepted": 1, "angle_from_the_leaving_atom": 112}, {"atoms": "Si2–O3", "group": "OH", "length_ang": 1.642, "bond_order": 0.72, "charge": -0.87, "hydrogen_bonds_accepted": 1, "angle_from_the_leaving_atom": 112}, {"atoms": "Si2–O4", "group": "O(Si)", "length_ang": 1.61, "bond_order": 0.76, "charge": -1.01, "hydrogen_bonds_accepted": 0, "angle_from_the_leaving_atom": 109}]}, {"point": "saddle 1", "what": "Between the two ends of its descents, Si2–O12 forms and H21 moves from O8 to O6.", "unstable_mode_per_cm": "187i", "that_mode_mostly_changes": ["O8–H21", "O6–H21"], "free_energy_at_25_C_kJ_per_mol": {"ωB97M-V": 78.5, "PBE0-D3(BJ)": 75.0, "r²SCAN-D4": 72.6, "LC-ωPBE-D3(BJ)": 74.2, "ωB97M-V in C-PCM": 76.5}, "energy_without_thermal_terms_by_ωB97M-V_kJ_per_mol": 14.2, "centre": "Si2", "centre's_charge": 1.88, "centre's_neighbours": [{"atoms": "Si2–O6", "group": "OH(Si), which leaves", "length_ang": 1.764, "bond_order": 0.52, "charge": -0.86, "hydrogen_bonds_accepted": 0}, {"atoms": "Si2–O1", "group": "OH", "length_ang": 1.657, "bond_order": 0.73, "charge": -0.9, "hydrogen_bonds_accepted": 0, "angle_from_the_leaving_atom": 120}, {"atoms": "Si2–O3", "group": "OH", "length_ang": 1.658, "bond_order": 0.73, "charge": -0.91, "hydrogen_bonds_accepted": 0, "angle_from_the_leaving_atom": 116}, {"atoms": "Si2–O4", "group": "O(Si)", "length_ang": 1.711, "bond_order": 0.58, "charge": -1.03, "hydrogen_bonds_accepted": 0, "angle_from_the_leaving_atom": 87}, {"atoms": "Si2–O12", "group": "O(P)", "length_ang": 1.851, "bond_order": 0.46, "charge": -0.97, "hydrogen_bonds_accepted": 0, "angle_from_the_leaving_atom": 87}], "other_changing_bonds": [{"atoms": "O6–H21", "length_ang": 1.114, "bond_order": 0.5}, {"atoms": "O8–H21", "length_ang": 1.331, "bond_order": 0.31}]}, {"point": "intermediate 1", "what": "an adduct", "molecules": "Si₃H₁₁PO₈", "free_energy_at_25_C_kJ_per_mol": {"ωB97M-V": 61.4, "PBE0-D3(BJ)": 64.1, "r²SCAN-D4": 63.8, "LC-ωPBE-D3(BJ)": 60.3, "ωB97M-V in C-PCM": 62.1}, "energy_without_thermal_terms_by_ωB97M-V_kJ_per_mol": -5.9, "centre": "Si2", "centre's_charge": 1.9, "centre's_neighbours": [{"atoms": "Si2–O6", "group": "OH(Si), which leaves", "length_ang": 2.018, "bond_order": 0.31, "charge": -0.81, "hydrogen_bonds_accepted": 0}, {"atoms": "Si2–O1", "group": "OH", "length_ang": 1.644, "bond_order": 0.75, "charge": -0.9, "hydrogen_bonds_accepted": 0, "angle_from_the_leaving_atom": 84}, {"atoms": "Si2–O3", "group": "OH", "length_ang": 1.656, "bond_order": 0.72, "charge": -0.88, "hydrogen_bonds_accepted": 1, "angle_from_the_leaving_atom": 88}, {"atoms": "Si2–O4", "group": "O(Si)", "length_ang": 1.638, "bond_order": 0.69, "charge": -1.01, "hydrogen_bonds_accepted": 0, "angle_from_the_leaving_atom": 82}, {"atoms": "Si2–O11", "group": "O(P)", "length_ang": 1.747, "bond_order": 0.54, "charge": -0.97, "hydrogen_bonds_accepted": 0, "angle_from_the_leaving_atom": 178}]}, {"point": "saddle 2", "what": "Between the two ends of its descents, Si2–O6 breaks.", "unstable_mode_per_cm": "74i", "that_mode_mostly_changes": ["Si2–O6"], "free_energy_at_25_C_kJ_per_mol": {"ωB97M-V": 59.3, "PBE0-D3(BJ)": 62.9, "r²SCAN-D4": 61.3, "LC-ωPBE-D3(BJ)": 60.9, "ωB97M-V in C-PCM": 57.9}, "energy_without_thermal_terms_by_ωB97M-V_kJ_per_mol": -2.1, "note": "By ωB97M-V, with the thermal terms, it lies under a neighbouring minimum, and so is no barrier from that side.", "centre": "Si2", "centre's_charge": 1.91, "centre's_neighbours": [{"atoms": "Si2–O6", "group": "OH(Si), which leaves", "length_ang": 2.227, "bond_order": 0.21, "charge": -0.84, "hydrogen_bonds_accepted": 0}, {"atoms": "Si2–O1", "group": "OH", "length_ang": 1.637, "bond_order": 0.75, "charge": -0.89, "hydrogen_bonds_accepted": 0, "angle_from_the_leaving_atom": 79}, {"atoms": "Si2–O3", "group": "OH", "length_ang": 1.646, "bond_order": 0.73, "charge": -0.88, "hydrogen_bonds_accepted": 1, "angle_from_the_leaving_atom": 83}, {"atoms": "Si2–O4", "group": "O(Si)", "length_ang": 1.622, "bond_order": 0.72, "charge": -1.02, "hydrogen_bonds_accepted": 0, "angle_from_the_leaving_atom": 83}, {"atoms": "Si2–O11", "group": "O(P)", "length_ang": 1.718, "bond_order": 0.57, "charge": -0.97, "hydrogen_bonds_accepted": 0, "angle_from_the_leaving_atom": 179}]}, {"point": "the products' complex", "molecules": "Si₂H₇PO₇ + SiH₄O", "free_energy_at_25_C_kJ_per_mol": {"ωB97M-V": 26.3, "PBE0-D3(BJ)": 20.2, "r²SCAN-D4": 22.3, "LC-ωPBE-D3(BJ)": 23.9, "ωB97M-V in C-PCM": 28.3}, "energy_without_thermal_terms_by_ωB97M-V_kJ_per_mol": -31.2, "centre": "Si2", "centre's_charge": 1.98, "centre's_neighbours": [{"atoms": "Si2–O6", "group": "OH(Si), which leaves", "length_ang": 3.799, "bond_order": 0, "charge": -0.88, "hydrogen_bonds_accepted": 1}, {"atoms": "Si2–O1", "group": "OH", "length_ang": 1.619, "bond_order": 0.79, "charge": -0.9, "hydrogen_bonds_accepted": 0}, {"atoms": "Si2–O3", "group": "OH", "length_ang": 1.639, "bond_order": 0.73, "charge": -0.87, "hydrogen_bonds_accepted": 1}, {"atoms": "Si2–O4", "group": "O(Si)", "length_ang": 1.602, "bond_order": 0.76, "charge": -1.01, "hydrogen_bonds_accepted": 0}, {"atoms": "Si2–O12", "group": "O(P)", "length_ang": 1.648, "bond_order": 0.65, "charge": -0.98, "hydrogen_bonds_accepted": 0}]}], "barrier": {"at_25_C_kJ_per_mol": {"ωB97M-V": 78.5, "PBE0-D3(BJ)": 75.0, "r²SCAN-D4": 72.6, "LC-ωPBE-D3(BJ)": 74.2, "ωB97M-V in C-PCM": 76.5}, "range_over_the_methods_kJ_per_mol": 5.9, "that_range_as_percent_of_ωB97M-V's_barrier": 8, "by_ωB97M-V_it_runs": "from the separate reactants to saddle 1", "its_parts_by_ωB97M-V_kJ_per_mol": {"energy_in_a_vacuum": -19.4, "the_continuum": 33.6, "zero_point_energy": 5.3, "thermal_enthalpy": -4.4, "minus_T_times_entropy": 63.3}, "the_same_rise_by_the_structures'_B3LYP-D4_kJ_per_mol": 83.8}, "rates": [{"celsius": 25, "barrier_by_ωB97M-V_kJ_per_mol": 78.5, "log10_of_the_rate_per_second_with_1_mol_per_L_of_etchant": {"ωB97M-V": -1.0, "PBE0-D3(BJ)": -0.4, "r²SCAN-D4": 0.1, "LC-ωPBE-D3(BJ)": -0.2, "ωB97M-V in C-PCM": -0.6}, "log10_of_the_dilute_rate_constant_from_the_separate_reactants_by_ωB97M-V_L_per_mol_s": -1.0}, {"celsius": 80, "barrier_by_ωB97M-V_kJ_per_mol": 90.0, "log10_of_the_rate_per_second_with_1_mol_per_L_of_etchant": {"ωB97M-V": -0.4, "PBE0-D3(BJ)": 0.1, "r²SCAN-D4": 0.4, "LC-ωPBE-D3(BJ)": 0.2, "ωB97M-V in C-PCM": -0.2}}, {"celsius": 160, "barrier_by_ωB97M-V_kJ_per_mol": 106.6, "log10_of_the_rate_per_second_with_1_mol_per_L_of_etchant": {"ωB97M-V": 0.1, "PBE0-D3(BJ)": 0.5, "r²SCAN-D4": 0.8, "LC-ωPBE-D3(BJ)": 0.6, "ωB97M-V in C-PCM": 0.3}}], "another_path": {"mechanism": "associative: the centre takes a new group, and the bond breaks afterwards", "points": ["the reactants' complex", {"point": "saddle 3", "what": "Between the two ends of its descents, Si2–O12 forms.", "unstable_mode_per_cm": "96i", "that_mode_mostly_changes": ["Si2–O12"], "free_energy_at_25_C_kJ_per_mol": {"ωB97M-V": 63.2, "PBE0-D3(BJ)": 65.0, "r²SCAN-D4": 62.1, "LC-ωPBE-D3(BJ)": 64.8, "ωB97M-V in C-PCM": 58.7}, "energy_without_thermal_terms_by_ωB97M-V_kJ_per_mol": -1.3, "centre": "Si2", "centre's_charge": 1.89, "centre's_neighbours": [{"atoms": "Si2–O6", "group": "O(Si), which leaves", "length_ang": 1.666, "bond_order": 0.67, "charge": -1.01, "hydrogen_bonds_accepted": 1}, {"atoms": "Si2–O1", "group": "OH", "length_ang": 1.671, "bond_order": 0.69, "charge": -0.87, "hydrogen_bonds_accepted": 1, "angle_from_the_leaving_atom": 115}, {"atoms": "Si2–O3", "group": "OH", "length_ang": 1.649, "bond_order": 0.75, "charge": -0.9, "hydrogen_bonds_accepted": 0, "angle_from_the_leaving_atom": 119}, {"atoms": "Si2–O4", "group": "O(Si)", "length_ang": 1.676, "bond_order": 0.63, "charge": -1.02, "hydrogen_bonds_accepted": 0, "angle_from_the_leaving_atom": 97}, {"atoms": "Si2–O12", "group": "O(P)", "length_ang": 2.14, "bond_order": 0.27, "charge": -0.98, "hydrogen_bonds_accepted": 0, "angle_from_the_leaving_atom": 83}]}, {"point": "intermediate 2", "what": "an adduct", "molecules": "Si₃H₁₁PO₈", "free_energy_at_25_C_kJ_per_mol": {"ωB97M-V": 60.7, "PBE0-D3(BJ)": 61.6, "r²SCAN-D4": 58.7, "LC-ωPBE-D3(BJ)": 60.9, "ωB97M-V in C-PCM": 55.7}, "energy_without_thermal_terms_by_ωB97M-V_kJ_per_mol": -4.4, "centre": "Si2", "centre's_charge": 1.87, "centre's_neighbours": [{"atoms": "Si2–O6", "group": "O(Si), which leaves", "length_ang": 1.697, "bond_order": 0.61, "charge": -1.02, "hydrogen_bonds_accepted": 0}, {"atoms": "Si2–O1", "group": "OH", "length_ang": 1.657, "bond_order": 0.74, "charge": -0.9, "hydrogen_bonds_accepted": 0, "angle_from_the_leaving_atom": 98}, {"atoms": "Si2–O3", "group": "OH", "length_ang": 1.683, "bond_order": 0.68, "charge": -0.87, "hydrogen_bonds_accepted": 1, "angle_from_the_leaving_atom": 97}, {"atoms": "Si2–O4", "group": "O(Si)", "length_ang": 1.678, "bond_order": 0.65, "charge": -1.01, "hydrogen_bonds_accepted": 1, "angle_from_the_leaving_atom": 94}, {"atoms": "Si2–O8", "group": "O(P)", "length_ang": 1.974, "bond_order": 0.36, "charge": -0.96, "hydrogen_bonds_accepted": 0, "angle_from_the_leaving_atom": 180}], "imaginary_modes_counted_as_real_per_cm": ["11i"]}, {"point": "saddle 4", "what": "Between the two ends of its descents, H21 moves from O8 to O6.", "unstable_mode_per_cm": "244i", "that_mode_mostly_changes": ["O8–H21", "O6–H21"], "free_energy_at_25_C_kJ_per_mol": {"ωB97M-V": 82.0, "PBE0-D3(BJ)": 77.8, "r²SCAN-D4": 75.7, "LC-ωPBE-D3(BJ)": 76.9, "ωB97M-V in C-PCM": 81.2}, "energy_without_thermal_terms_by_ωB97M-V_kJ_per_mol": 21.5, "centre": "Si2", "centre's_charge": 1.88, "centre's_neighbours": [{"atoms": "Si2–O6", "group": "OH(Si), which leaves", "length_ang": 1.763, "bond_order": 0.52, "charge": -0.86, "hydrogen_bonds_accepted": 0}, {"atoms": "Si2–O1", "group": "OH", "length_ang": 1.66, "bond_order": 0.73, "charge": -0.9, "hydrogen_bonds_accepted": 0, "angle_from_the_leaving_atom": 117}, {"atoms": "Si2–O3", "group": "OH", "length_ang": 1.66, "bond_order": 0.73, "charge": -0.9, "hydrogen_bonds_accepted": 0, "angle_from_the_leaving_atom": 118}, {"atoms": "Si2–O4", "group": "O(Si)", "length_ang": 1.718, "bond_order": 0.57, "charge": -1.03, "hydrogen_bonds_accepted": 0, "angle_from_the_leaving_atom": 86}, {"atoms": "Si2–O12", "group": "O(P)", "length_ang": 1.833, "bond_order": 0.46, "charge": -0.97, "hydrogen_bonds_accepted": 0, "angle_from_the_leaving_atom": 87}], "other_changing_bonds": [{"atoms": "O6–H21", "length_ang": 1.121, "bond_order": 0.49}, {"atoms": "O8–H21", "length_ang": 1.319, "bond_order": 0.32}], "other_imaginary_modes_counted_as_real_per_cm": ["18i"]}, "intermediate 1", "saddle 2", "the products' complex"], "barrier_at_25_C_kJ_per_mol": {"ωB97M-V": 82.0, "PBE0-D3(BJ)": 77.8, "r²SCAN-D4": 75.7, "LC-ωPBE-D3(BJ)": 76.9, "ωB97M-V in C-PCM": 81.2}}, "net_reaction": {"about": "That bond's reaction with the neutral reagent, between separate molecules in the continuum with no explicit water, each at 1 mol/L but for water, which is pure. Against eight measured equilibria, ωB97M-V's net reactions are 28 kJ/mol (109%) too favourable for the four in which HF replaces a borate's OH, and 6 (47%) off on average for the rest.", "smiles": "O=P(O)(O)O + O[Si](O)(O[SiH3])O[SiH3] >> O=P(O)(O)O[Si](O)(O)O[SiH3] + O[SiH3]", "free_energy_at_25_C_kJ_per_mol": {"ωB97M-V": 14.0, "PBE0-D3(BJ)": 14.1, "r²SCAN-D4": 15.2, "LC-ωPBE-D3(BJ)": 12.8, "CCSD(T)": 15.6, "ωB97M-V in C-PCM": 17.2}, "energy_without_thermal_terms_by_ωB97M-V_kJ_per_mol": 4.5}, "other_saddles_or_held_points": {"about": "These are the structures' own B3LYP-D4 energies, with no thermal terms, above the reactants' complex. None is on the paths above.", "list": [{"between": ["the reactants' complex", "an adduct"], "is_a_saddle": true, "energy_kJ_per_mol": 83.6, "changing_bonds_ang": ["Si–O 1.87", "O–H 1.13", "O–H 1.31"]}, {"between": ["intermediate 2", "an adduct"], "is_a_saddle": true, "energy_kJ_per_mol": 83.6, "changing_bonds_ang": ["O–H 1.13", "O–H 1.32"]}]}, "starts_in_the_search": 10684, "series": ["Si–OSiH₃, with OH or OSiH₃ on the centre, in which what changes is the number of OSiH₃ groups on the centre", "Si(OSiH₃)–OSiH₃, with OH or F on the centre, in which what changes is the number of F groups on the centre", "Si(OSiH₃)(OH)₂–OSiH₃ with each etchant"], "structures_ang": {"the separate cluster": ["O -2.441 0.734 0.450", "Si -0.810 0.674 0.385", "O -0.113 2.071 0.872", "O -0.294 0.429 -1.129", "Si 0.935 0.482 -2.228", "O -0.396 -0.566 1.340", "Si 0.429 -1.984 1.510", "H -2.897 1.464 0.005", "H -0.295 2.407 1.763", "H 0.892 1.777 -2.947", "H 2.237 0.339 -1.533", "H 0.745 -0.633 -3.183", "H 1.373 -1.848 2.644", "H 1.174 -2.278 0.263", "H -0.540 -3.069 1.789"], "the reactants' complex": ["O 0.175 -1.198 1.086", "Si 0.917 -0.318 -0.086", "O 1.033 1.147 0.647", "O 2.370 -0.915 -0.435", "Si 3.437 -1.551 -1.527", "O 0.041 -0.252 -1.436", "Si -1.319 0.110 -2.299", "O -2.455 1.166 0.823", "P -2.069 1.234 2.367", "O -0.786 2.138 2.331", "O -1.648 -0.226 2.784", "O -3.106 1.765 3.267", "H 0.021 -2.145 0.947", "H 1.489 1.874 0.193", "H 3.749 -2.940 -1.121", "H 2.832 -1.538 -2.879", "H 4.666 -0.726 -1.507", "H -1.088 -0.333 -3.692", "H -1.556 1.571 -2.264", "H -2.479 -0.610 -1.725", "H -3.202 0.579 0.609", "H -0.058 1.817 1.725", "H -0.965 -0.648 2.190"], "saddle 1": ["O 0.817 0.610 -1.780", "Si 0.530 -0.305 -0.428", "O 0.911 -1.914 -0.310", "O 1.918 0.278 0.384", "Si 3.311 1.052 -0.002", "O -0.415 0.366 0.903", "Si 0.244 1.197 2.251", "O -2.741 -0.240 0.585", "P -2.530 -0.926 -0.740", "O -3.345 -0.303 -1.937", "O -3.009 -2.420 -0.574", "O -1.078 -0.834 -1.179", "H 0.156 0.534 -2.482", "H 1.773 -2.068 0.104", "H 4.146 1.108 1.223", "H 4.051 0.319 -1.060", "H 3.056 2.438 -0.467", "H 0.918 2.432 1.815", "H 1.107 0.304 3.042", "H -0.979 1.531 3.015", "H -1.511 0.167 0.888", "H -4.315 -0.362 -1.868", "H -3.015 -2.963 -1.383"], "intermediate 1": ["O 0.289 0.671 -2.063", "Si 0.155 -0.001 -0.568", "O -0.163 -1.619 -0.428", "O 0.758 0.788 0.734", "Si 0.157 1.589 2.053", "O 2.095 -0.490 -0.835", "Si 3.345 -0.114 0.267", "O -3.169 -0.428 -1.830", "P -2.898 -0.212 -0.273", "O -2.715 -1.651 0.367", "O -1.505 0.460 -0.282", "O -3.963 0.537 0.418", "H 2.342 -0.838 -1.710", "H 0.571 -2.249 -0.468", "H 1.319 1.912 2.910", "H -0.791 0.724 2.792", "H -0.522 2.836 1.631", "H 4.543 -0.747 -0.327", "H 3.523 1.346 0.357", "H 3.018 -0.725 1.567", "H -4.038 -0.811 -2.043", "H -1.817 -2.010 0.153", "H -0.535 1.033 -2.423"], "saddle 2": ["O 0.642 0.366 -1.519", "Si 0.133 0.048 0.005", "O -0.501 -1.434 0.341", "O 0.863 0.846 1.214", "Si 0.470 1.969 2.365", "O 2.056 -1.076 -0.031", "Si 2.981 -1.404 -1.406", "O -2.851 0.165 -1.783", "P -2.858 0.516 -0.229", "O -3.131 -0.835 0.551", "O -1.368 0.881 0.011", "O -3.830 1.552 0.155", "H 2.505 -1.061 0.832", "H 0.098 -2.193 0.384", "H 0.121 3.257 1.722", "H 1.664 2.140 3.222", "H -0.672 1.487 3.176", "H 3.548 -0.161 -1.970", "H 4.074 -2.304 -0.971", "H 2.094 -2.082 -2.369", "H -3.717 -0.072 -2.158", "H -2.326 -1.410 0.563", "H 0.006 0.805 -2.104"], "the products' complex": ["O -0.205 -1.845 3.064", "Si 0.011 -0.983 1.711", "O -0.778 0.452 1.714", "O 1.593 -0.822 1.512", "Si 2.898 -0.226 0.688", "O -1.783 1.425 -0.617", "Si -1.029 2.679 -1.419", "O -0.823 -3.226 -1.650", "P -0.748 -1.854 -1.126", "O -1.994 -1.006 -1.553", "O 0.551 -1.030 -1.517", "O -0.662 -1.791 0.442", "H -1.454 1.181 0.284", "H -0.581 1.116 2.395", "H 3.932 0.108 1.693", "H 2.507 0.990 -0.059", "H 3.407 -1.263 -0.234", "H -1.589 2.670 -2.787", "H 0.437 2.465 -1.455", "H -1.323 3.967 -0.747", "H -1.976 -0.042 -1.248", "H -1.101 -2.036 3.380", "H 0.709 -0.927 -2.472"], "saddle 3": ["O -1.388 0.606 0.860", "Si -0.573 -0.161 -0.382", "O -1.259 -0.242 -1.880", "O -0.755 -1.751 0.116", "Si -1.573 -3.113 0.480", "O 1.087 -0.112 -0.258", "Si 2.122 -1.370 0.100", "O 1.846 2.529 0.036", "P 0.331 2.896 -0.181", "O 0.323 4.363 -0.716", "O -0.392 3.048 1.200", "O -0.341 1.865 -1.030", "H -1.678 0.018 1.574", "H -1.565 -1.128 -2.125", "H -2.363 -3.575 -0.691", "H -2.499 -2.874 1.617", "H -0.600 -4.167 0.855", "H 3.481 -0.784 0.027", "H 1.995 -2.459 -0.894", "H 1.884 -1.889 1.466", "H 1.942 1.548 -0.047", "H 0.884 4.546 -1.493", "H -0.909 2.209 1.367"], "intermediate 2": ["O 1.848 -0.700 1.152", "Si 0.564 -0.009 0.365", "O -0.172 1.388 0.949", "O -0.381 -0.923 -0.677", "Si -0.249 -1.031 -2.334", "O 1.440 0.734 -0.885", "Si 2.530 1.773 -1.501", "O -0.453 -0.882 1.814", "P -1.951 -0.854 1.942", "O -2.449 0.627 2.024", "O -2.622 -1.605 0.745", "O -2.535 -1.614 3.168", "H 2.699 -0.545 0.718", "H -0.017 2.184 0.420", "H -0.532 0.265 -2.992", "H 1.082 -1.534 -2.739", "H -1.285 -2.012 -2.737", "H 2.555 1.628 -2.977", "H 2.170 3.174 -1.158", "H 3.889 1.490 -0.966", "H -2.407 -1.200 4.042", "H -1.724 1.217 1.654", "H -2.002 -1.569 -0.028"], "saddle 4": ["O 0.530 0.498 -1.931", "Si 0.402 -0.337 -0.502", "O 0.810 -1.938 -0.343", "O 1.827 0.292 0.221", "Si 3.451 0.460 0.205", "O -0.469 0.444 0.816", "Si 0.267 1.307 2.101", "O -2.842 0.164 0.438", "P -2.686 -0.700 -0.789", "O -3.445 0.019 -1.969", "O -3.300 -2.145 -0.649", "O -1.221 -0.934 -1.110", "H 1.316 1.058 -2.003", "H 1.682 -2.094 0.047", "H 3.854 1.253 1.391", "H 4.114 -0.870 0.255", "H 3.891 1.163 -1.029", "H 1.138 0.420 2.890", "H -0.915 1.698 2.902", "H 0.953 2.511 1.602", "H -1.588 0.394 0.776", "H -3.508 -0.476 -2.806", "H -4.264 -2.186 -0.513"]}, "run_times": ["search by a learned potential (OrbMol-v2) plus a model of solvation, 3 runs (15 to 23 atoms): 133 to 882 s each on 16 vCPUs (AMD EPYC).", "convergence of saddles, with the descents to their ends, by B3LYP-D4 in C-PCM water, in PySCF, 6 runs (23 atoms): 464 to 953 s each on 8 vCPUs (AMD EPYC).", "relaxation of the lowest candidates by B3LYP-D4 in C-PCM water, in PySCF, 5 runs (17 to 23 atoms): 330 to 559 s each on 8 vCPUs (AMD EPYC, Intel Xeon).", "vibrations by B3LYP-D4 in C-PCM water, in PySCF, 10 runs (15 to 23 atoms): 145 to 1,356 s each on 16 vCPUs (AMD EPYC, Intel Xeon).", "def2-TZVPD single points in PySCF, in four functionals in SMD water, and in ωB97M-V also in C-PCM and a vacuum, 14 runs (6 to 23 atoms): 39 to 1,136 s each on 4 vCPUs (AMD EPYC, Intel Xeon).", "relaxation of the lowest candidates by B3LYP-D4 in C-PCM water, in PySCF, 3 runs (6 to 15 atoms): 17 to 315 s each on 4 vCPUs (AMD EPYC, Intel Xeon).", "search by a learned potential (OrbMol-v2) plus a model of solvation, 2 runs (6 to 8 atoms): 18 to 161 s each on 4 vCPUs (AMD EPYC).", "vibrations by B3LYP-D4 in C-PCM water, in PySCF, 2 runs (6 to 8 atoms): 21 to 79 s each on 4 vCPUs (AMD EPYC)."]}